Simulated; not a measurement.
{"formula": "Y4Ir2Ga", "space_group": "R-3m", "property": "Mössbauer parameters", "of": {"nucleus": "193Ir"}, "method": {"name": "r²SCAN", "program": "dft", "known_error": "These runs use's own PAW data, which differ from the ground state's."}, "notes": ["Spin–orbit coupling is left out, which can move the gradients at and beside Ir. In our tests it moved some heavy elements' by next to nothing, and Bi's in Bi₂Se₃ by over half."], "structure": {"cell": {"a": 4.873, "c": 23.659}, "sites": [["Y", "6c", 0, 0, 0.1285], ["Y", "6c", 0, 0, 0.3801], ["Ir", "6c", 0, 0, 0.2514], ["Ga", "3a", 0, 0, 0]], "relaxed_in": "r²SCAN", "starting_structure": "a calculated one from the Alexandria database"}, "values": {"sites": {"Ir": {"isomer_shift_mm_per_s": 2.11, "quadrupole_splitting_mm_per_s": -0.12, "Vzz_1e21_V_per_m2": -0.75, "asymmetry": 0, "Vzz_axis": "along c (towards a neighbouring Y)"}}}, "ground_state": {"method": "r²SCAN", "program": "dft", "energy_above_hull_meV_per_atom": 62, "magnetic_order": "none"}, "notes_on_the_results": {"notes": ["The parameters are for atoms at rest. Velocities are for the γ ray of 73 keV. The splitting has the sign of eQVzz, for the ground level's tabulated quadrupole moment Q of +751 mb (Stone, IAEA, INDC(NDS)-0833, 2021).", "At Ir, a coarser mesh of k-points changes the quadrupole splitting by 0.01 mm/s.", "By Löwdin's projections in the DFT code, Ir's d orbitals hold 8.14 electrons, and dxy + dx²−y² − (dxz + dyz)/2 − dz² is +0.01, with z along the axis of Vzz. These counts move charge from anions to cations, so they compare only between sites with like neighbours, and to about 0.03 electron. A positive imbalance makes Vzz more positive, but uneven p orbitals, which aren't counted, often outweigh it.", "The isomer shift is against Ir metal, from the density at the nucleus by a straight line that is fitted to the measured shifts of 7 sites. So few sites make the known error itself unsure, and five of them are complex ions, which we calculated in salts of our own choice."]}, "run_times": {"this_property": ["r²SCAN single point with electric field gradients (7 atoms, 2,916 k-points): 2.1 min on 4 vCPUs (Intel Xeon).", "r²SCAN single point with electric field gradients on a coarser k-mesh as a check (7 atoms, 1,323 k-points): 25 s on 4 vCPUs (Intel Xeon).", "r²SCAN single point (7 atoms, 500 k-points): 14 s on 4 vCPUs (AMD EPYC).", "Together these used 11 vCPU-minutes."]}}